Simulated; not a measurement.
{"formula": "Mg16MnAl12", "space_group": "Cm", "property": "altermagnetism and spin splitting", "method": {"name": "r²SCAN", "program": "dft", "known_error": "Its classing of a given order agreed with a second analysis for all 137 antiferromagnets in our tests, so it is as sure as the calculated order and structure."}, "notes": ["The remaining notes are on the crystal's structure and ground state.", "r²SCAN can give a metal moments that are too large, or that the real one lacks, and can choose the wrong order."], "structure": {"cell": {"a": 10.403, "b": 14.721, "c": 8.96, "beta": 124.97}, "sites": [["Mg", "2a", 0, 0, 0], ["Mg", "2a", 0.0117, 0, 0.653], ["Mg", "2a", 0.3436, 0, 0.3492], ["Mg", "2a", 0.6026, 0, 0.2904], ["Mg", "4b", 0.0136, 0.3018, 0.3177], ["Mg", "4b", 0.0365, 0.3613, 0.9952], ["Mg", "4b", 0.1999, 0.1972, 0.6883], ["Mg", "4b", 0.3278, 0.3282, 0.0049], ["Mg", "4b", 0.3401, 0.3416, 0.3981], ["Mg", "4b", 0.4404, 0.157, 0.6035], ["Mn", "2a", 0.3157, 0, 0.7018], ["Al", "2a", 0.6212, 0, 0.8161], ["Al", "2a", 0.8157, 0, 0.1826], ["Al", "4b", 0.0973, 0.0912, 0.3773], ["Al", "4b", 0.1806, 0.1835, 0.1862], ["Al", "4b", 0.2272, 0.4076, 0.6387], ["Al", "4b", 0.2753, 0.0894, -0.0012], ["Al", "4b", 0.4974, 0.3172, 0.8172]], "relaxed_in": "r²SCAN", "starting_structure": "a calculated one from the Alexandria database"}, "values": {"is_altermagnet": false, "largest_spin_moment_within_a_sphere_μB": 3.87}, "ground_state": {"method": "r²SCAN", "program": "dft", "energy_above_hull_meV_per_atom": 27, "magnetic_order": "antiferromagnetic"}, "notes_on_the_results": {"notes": ["In the calculated order, spins are opposed in all of the Mn–Mn pairs at 8.96 Å and in half at 9.01 Å. The real crystal's pattern can be another.", "It isn't an altermagnet, since a translation takes one spin's atoms to the other's, which makes the two spins' bands the same at every k-point. None of the orders that were searched is one."]}}